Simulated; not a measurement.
{"formula": "Ag2SnF8", "space_group": "C2/m", "property": "band gap and magnetic moments under pressure", "method": {"name": "r²SCAN, from cells of slightly less and more volume with the shape and atoms relaxed, at 0 K", "program": "dft", "known_error": "In our tests of r²SCAN on nine mostly stiff crystals without moments, the gap's dE/d ln V was on average 1.0 eV from the measured one and its dE/dP 7 meV per GPa, though a soft crystal's error per GPa can be many times that, and those tests say nothing of a magnet's slopes."}, "notes": ["The slopes leave out spin–orbit coupling, which can change them.", "The remaining notes are on the crystal's structure and ground state.", "r²SCAN can choose the wrong magnetic order, or give one to a crystal that really has none."], "caution": "The crystal's structure or ground state is in some doubt; see the notes after the results.", "values": {"gap_slope_with_pressure_meV_per_GPa": -28.2, "gap_slope_with_log_volume_eV": 1.14, "least_direct_gap_slope_with_log_volume_eV": 1.16, "log_moment_slope_with_log_volume": 0.13, "hydrostatic_bulk_modulus_GPa": 40.4}, "structure": {"cell": {"a": 9.144, "b": 7.233, "c": 4.759, "beta": 101.72}, "sites": [["Ag", "4i", 0.359, 0, 0.7135], ["Sn", "2a", 0, 0, 0], ["F", "4i", 0.1289, 0, 0.7099], ["F", "4i", 0.4163, 0, 0.2379], ["F", "8j", 0.1312, 0.1904, 0.2151]], "relaxed_in": "r²SCAN", "starting_structure": "a calculated one from the Alexandria database"}, "ground_state": {"method": "r²SCAN", "program": "dft", "energy_above_hull_meV_per_atom": 33, "band_gap_eV": 0.81, "band_gap_with_spin_orbit_eV": 0.8, "magnetic_order": "antiferromagnetic"}, "notes_on_the_results": {"notes": ["With 2% less and more volume (steps of 0.02 in ln V), and the shape and atoms relaxed, in the same magnetic order, the pressure changes by +0.90 and −0.71 GPa, which is a bulk modulus of 40.4 GPa. Each 1% of volume changes a by 0.27%, b by 0.14% and c by 0.39%, and the angles too.", "The r²SCAN gap changes by −24 meV when squeezed and by +22 meV when stretched, so dE/d ln V is 1.14 eV and dE/dP is −28.2 meV per GPa.", "The least direct gap changes by −24 meV when squeezed and by +23 meV when stretched, so its dE/d ln V is 1.16 eV and its dE/dP is −28.8 meV per GPa.", "The integral of the spin density's size, which is 0.18 μB per atom, changes by −0.27% when squeezed and by +0.27% when stretched, so d ln m/d ln V is 0.13.", "The remaining notes are on the crystal's structure and ground state.", "In rougher runs, whose k-points may differ, another magnetic order lies only 1.1 meV per Ag above the one that is given, and has a gap in r²SCAN that is about 0.3 eV narrower.", "Without a U, the gap in r²SCAN of a compound with moments on an open d shell can be several times too narrow."]}, "run_times": {"this_property": ["r²SCAN relaxation in a fixed cell, 7 runs (22 atoms, 120 k-points, spin-polarised): from 17 s (1 step) to 41 s (5 steps) on 16 vCPUs (AMD EPYC), summing to 3.2 min.", "r²SCAN single point with band energies, 3 runs (22 atoms, 120 k-points, bands at 46 k-points, spin-polarised): 18 to 20 s each on 16 vCPUs (AMD EPYC), summing to 58 s.", "Together these used 67 vCPU-minutes."]}}